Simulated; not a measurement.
{"formula": "In4Se5S", "space_group": "C2/m", "property": "phonon spectrum", "method": {"name": "harmonic phonons by finite displacements in r²SCAN+rVV10", "program": "Our DFT code for the forces and phonopy 4.13 for the interpolation, with our own scripts for the force constants and sums", "known_error": "In our tests of r²SCAN, 11 of 136 crystals with a measured structure had an imaginary mode, and in 7 crystals whose lowest mode was at 20i to 73i cm⁻¹, VASP's lay within 9 cm⁻¹ of it."}, "notes": ["The force constants are from frozen waves at 6 distinct wavevectors, on a superlattice that is at least 7 Å across.", "The electrons are smeared by 0.15 eV, which weakens any anomaly that comes from the Fermi surface.", "The zone's boundary is listed only where a wave doubles the cell.", "In a metal an imaginary mode can depend on the functional: in our test on a compound without moments, one of about 70i cm⁻¹ in r²SCAN was a real 75 in PBEsol.", "The k-points can move a metal's low modes far: in our tests a denser mesh raised one by half in one metal, and made a large imaginary one real in another.", "The dispersion's lines are in the reciprocal axes of the conventional cell, and run from Γ up to the wave that doubles the primitive cell. A point with * is interpolated, which is least sure for the lowest branches, and can make a real mode imaginary. On a superlattice under 10 Å across, a low mode with * can be off by half or more, as one was in our test of HfVGe.", "A negative frequency is an imaginary one.", "Wavevectors q are in the reciprocal axes of the conventional cell."], "caution": "Some of these results are doubtful; see the notes after them.", "values": {"has_imaginary_modes": true, "most_imaginary_frequency_cm-1": -46, "most_imaginary_at": "q = (1, 0, 1/2)", "highest_frequency_cm-1": 233, "optical_frequencies_at_gamma_cm-1": [-41, 25, 25, 46, 47, 70, 85, 86, 88, 94, 98, 109, 122, 131, 141, 153, 158, 165, 169, 171, 180, 185, 198, 202, 212, 215, 226], "frequencies_at_zone_boundary_cm-1": {"q = (1, 0, 1/2)": [-46, 28, 33, 37, 42, 48, 60, 62, 74, 80, 83, 91, 92, 110, 119, 122, 126, 132, 148, 161, 163, 167, 171, 184, 196, 203, 217, 221, 225, 233], "q = (0, 0, 1/2)": [-45, 31, 32, 38, 41, 43, 49, 56, 74, 82, 88, 91, 93, 105, 117, 122, 124, 149, 159, 163, 163, 165, 175, 186, 192, 202, 205, 213, 226, 230], "q = (1/2, 1/2, 1/2)": [-38, 51, 54, 58, 62, 66, 74, 74, 82, 99, 106, 111, 112, 124, 128, 134, 138, 146, 154, 165, 166, 185, 192, 192, 193, 195, 206, 209, 211, 222], "q = (1, 0, 0)": [-37, 21, 21, 28, 30, 38, 47, 65, 76, 79, 85, 87, 93, 96, 121, 132, 135, 141, 151, 162, 163, 165, 172, 181, 189, 193, 215, 217, 230, 233], "q = (1/2, 1/2, 0)": [-34, 40, 50, 52, 58, 64, 70, 76, 82, 89, 98, 117, 121, 126, 129, 138, 148, 148, 158, 161, 167, 171, 185, 195, 196, 198, 208, 211, 213, 223]}, "dispersion_cm-1": {"(ζ, 0, 0)": {"ζ = 0": [-41, 0, 0, 0, 25, 25, 46, 47, 70, 85, 86, 88, 94, 98, 109, 122, 131, 141, 153, 158, 165, 169, 171, 180, 185, 198, 202, 212, 215, 226], "ζ = 1/2*": [-39, 17, 17, 23, 26, 40, 44, 47, 67, 86, 88, 94, 95, 100, 117, 121, 131, 141, 154, 159, 164, 170, 171, 176, 187, 194, 208, 219, 222, 229], "ζ = 1": [-37, 21, 21, 28, 30, 38, 47, 65, 76, 79, 85, 87, 93, 96, 121, 132, 135, 141, 151, 162, 163, 165, 172, 181, 189, 193, 215, 217, 230, 233]}, "(0, ζ, 0)": {"ζ = 0": [-41, 0, 0, 0, 25, 25, 46, 47, 70, 85, 86, 88, 94, 98, 109, 122, 131, 141, 153, 158, 165, 169, 171, 180, 185, 198, 202, 212, 215, 226], "ζ = 1/2*": [-34, 45, 50, 51, 53, 65, 68, 75, 82, 87, 106, 116, 121, 126, 131, 136, 142, 154, 155, 164, 165, 171, 185, 194, 196, 198, 209, 209, 213, 224], "ζ = 1": [-37, 21, 21, 28, 30, 38, 47, 65, 76, 79, 85, 87, 93, 96, 121, 132, 135, 141, 151, 162, 163, 165, 172, 181, 189, 193, 215, 217, 230, 233]}, "(0, 0, ζ)": {"ζ = 0": [-41, 0, 0, 0, 25, 25, 46, 47, 70, 85, 86, 88, 94, 98, 109, 122, 131, 141, 153, 158, 165, 169, 171, 180, 185, 198, 202, 212, 215, 226], "ζ = 1/4*": [-43, 20, 21, 31, 34, 45, 46, 51, 72, 81, 88, 89, 90, 103, 110, 122, 136, 145, 156, 161, 164, 168, 170, 182, 186, 197, 204, 212, 224, 227], "ζ = 1/2": [-45, 31, 32, 38, 41, 43, 49, 56, 74, 82, 88, 91, 93, 105, 117, 122, 124, 149, 159, 163, 163, 165, 175, 186, 192, 202, 205, 213, 226, 230]}}, "density_of_states": {"bin_width_cm-1": 20, "percent_of_modes": [1, 5, 9, 10, 8, 8, 11, 9, 9, 12, 10, 3], "percent_imaginary": 3.8}, "mean_frequency_cm-1": null, "zero_point_energy_meV_per_atom": null, "vibrational_entropy_J_per_K_mol_atoms": null, "isochoric_heat_capacity_J_per_K_mol_atoms": null}, "structure": {"cell": {"a": 16.922, "b": 3.912, "c": 7.914, "beta": 106.48}, "sites": [["In", "4i", 0.1716, 0, 0.6199], ["In", "4i", 0.4952, 0, 0.2397], ["Se", "2a", 0, 0, 0], ["Se", "4i", 0.3334, 0, 0.1505], ["Se", "4i", 0.3399, 0, 0.6305], ["S", "2c", 0, 0, 0.5]], "relaxed_in": "r²SCAN+rVV10", "starting_structure": "a calculated one from the Alexandria database"}, "ground_state": {"method": "r²SCAN+rVV10", "program": "our DFT code", "energy_above_hull_meV_per_atom": 65, "magnetic_order": "none"}, "notes_on_the_results": {"notes": ["The imaginary modes weren't calculated again with more k-points, although too few can make one where the bands are steep.", "There are imaginary modes at 6 of the 6 wavevectors that were calculated. The lowest calculated mode is 46i cm⁻¹ at q = (1, 0, 1/2). It has 98% of its kinetic energy on Se, and moves the atoms mostly along a. Se moves furthest. So the crystal, as calculated, would distort at 0 K, unless zero-point motion prevents it. Heat can make such a structure stable, which harmonic phonons can't show.", "The sums over the modes don't count as values, since they need every mode to be real. With every imaginary mode, which is 3.8% of all, taken as a real one of the same size, the sums over the zone give a mean frequency of 126 cm⁻¹, a zero-point energy of 23.5 meV per atom, and at 298 K an entropy of 41.7 and a heat capacity of 24.0 J/(K·mol of atoms).", "It's calculated as a metal, without LO–TO splitting, so if the real crystal has a gap, the top of each band of modes may be too low.", "The remaining notes are on the crystal's structure and ground state.", "The ground state's bands, in r²SCAN+rVV10, touch or overlap only slightly, and that functional can close a real gap."]}, "run_times": {"this_property": ["Our DFT code, r²SCAN+rVV10 single point, 90 runs: from 14 s (10 atoms, 288 k-points) to 64 s (20 atoms, 144 k-points) on 16 vCPUs, summing to 70 min.", "phonopy, phonon spectrum and thermal properties from given force constants (10 atoms): 2 s on 4 vCPUs (AMD EPYC).", "phonopy, phonon density of states from given force constants (10 atoms): 1 s on 4 vCPUs (AMD EPYC).", "phonopy, phonon dispersion from given force constants (10 atoms): 2 s on 4 vCPUs (AMD EPYC).", "Together these used 19 vCPU-hours."]}}